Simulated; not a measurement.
{"formula": "Rb2PtS2", "space_group": "Cmc2_1", "property": "relaxed structure and formation energy", "method": {"name": "r²SCAN+rVV10", "program": "our DFT code"}, "notes": ["A learned potential took the relaxation's first steps, and DFT finished it. No distortion of lower symmetry was looked for, except any that an order of spins or orbitals brings, so the crystal may be unstable against one.", "The values with spin–orbit coupling rest on a further run, with no atom moved. All the others leave it out. In our tests on six compounds, our DFT code and VASP differed by 0.01 eV per atom on average in the coupling's effect on the formation energy.", "The hull is built from a list of measured and predicted phases of these elements, in the same method. Most of those were relaxed by a learned potential and then loosely by DFT, which in a few left the potential's cell as it was.", "In our tests the cohesive energies of 22 transition metals missed by 0.4 eV per atom on average, and a compound carries its elements' errors in proportion.", "A label such as Rb1 counts that element's sites, in the structure's order.", "The formation energy is relative to bcc Rb, fcc Pt and orthorhombic S₈.", "The gap in r²SCAN+rVV10 is typically 20 to 30% too narrow, by our tests."], "values": {"formation_energy_eV_per_atom": -1.074, "energy_above_hull_meV_per_atom": 31, "cohesive_energy_eV_per_atom": 3.86, "band_gap_eV": 1.49, "gap_is_direct": false, "least_direct_gap_eV": 1.97, "density_g_per_cm3": 5.36, "volume_Å3_per_atom": 26.63, "magnetic_order": "none", "formation_energy_with_spin_orbit_eV_per_atom": -1.064, "band_gap_with_spin_orbit_eV": 1.47, "least_direct_gap_with_spin_orbit_eV": 1.91, "dimensions_of_bonding": 3, "is_polar": true, "nearest_neighbours_Å": {"Pt–S": 2.37, "Rb–S": 3.24}, "neighbours": {"Rb1": "5 S at 3.24 to 3.36 Å", "Rb2": "6 S at 3.35 to 3.57 Å", "Pt": "4 S (2 at 2.37 and 2 at 2.38 Å) [PtS₄ square, angles 80 to 100°]", "S1": "2 Pt at 2.38 Å (100° apart) and 5 Rb at 3.24 to 3.36 Å", "S2": "2 Pt at 2.37 Å (100° apart) and 6 Rb at 3.25 to 3.57 Å"}, "shortest_distances_of_other_pairs_Å": {"Rb–Pt": 3.47, "Rb–Rb": 3.64, "Pt–Pt": 3.64}, "lowest_mixture_of_other_formulas": [{"formula": "Rb2Pt3S4", "space_group": "Fmmm", "share_of_atoms": 0.6, "formation_energy_eV_per_atom": -0.828, "structure_is_from": "the Materials Project"}, {"formula": "Rb2S", "space_group": "Fm-3m", "share_of_atoms": 0.4, "formation_energy_eV_per_atom": -1.227, "structure_is_from": "the Materials Project"}], "energy_above_that_mixture_meV_per_atom": -87}, "measured": ["Measured on Rb2PtS2 (Immm): volume 26.33 Å³/atom (diffraction)."], "structure": {"cell": {"a": 3.635, "b": 12.014, "c": 12.196}, "sites": [["Rb", "4a", 0, 0.0778, 0], ["Rb", "4a", 0, 0.3291, 0.2072], ["Pt", "4a", 0, 0.3715, 0.8681], ["S", "4a", 0, 0.0557, 0.2651], ["S", "4a", 0, 0.2001, 0.4713]], "relaxed_in": "r²SCAN+rVV10", "before_relaxation": {"source": "a guess, made by putting other elements into another crystal's structure, and relaxing or resizing it with learned potentials", "space_group": "Cmc2_1", "cell": {"a": 3.671, "b": 12.073, "c": 12.383}, "sites": [["Rb", "4a", 0, 0.0779, 0], ["Rb", "4a", 0, 0.3297, 0.2048], ["Pt", "4a", 0, 0.3719, 0.8667], ["S", "4a", 0, 0.056, 0.2661], ["S", "4a", 0, 0.1999, 0.4673]]}}, "notes_on_the_results": {"notes": ["Through its 4 S, Pt shares edges with 2 Pt. That count leaves out Rb.", "The crystal lies 31 meV per atom above another structure of this formula, a measured one (COD 1534324) in space group Immm. That structure has a formation energy of −1.105 eV per atom and 25.8 Å³ per atom, and is listed with 5 atoms in its primitive cell. On its own mesh of k-points, that structure's gap is 1.6 eV in r²SCAN+rVV10.", "The relaxed crystal is itself among the listed phases, one built by analogy with a form of Na₂PtS₂.", "No moments survive from a start with parallel spins.", "The band gap is indirect, from Γ to a point near k = (0.25, 0.32, 0). The least direct gap lies at a point near k = (0.19, 0, 0). Here k is in the reciprocal axes of the conventional cell."], "on_the_method": {"known_error": "On compounds with a large volume per atom in our tests, it missed measured formation enthalpies by 0.06 eV per atom and volumes by 1.7% on average. Its competing phases and elements may have used any of our builds. Put on one zero, their energies agreed within 0.13 meV per atom in nine of ten, but about one magnetic run in fifty ended in another state."}}, "run_times": {"relaxation_and_ground_state": ["The learned potential PET-MAD, first guess at the structure, which DFT may not use (10 atoms): 13 s on 4 vCPUs (AMD EPYC).", "Our DFT code, r²SCAN+rVV10 single point, 3 runs (10 atoms): from 11 s (24 k-points) to 29 s (180 k-points) on 4 vCPUs (Intel Xeon), summing to 55 s.", "Our DFT code, r²SCAN+rVV10 relaxation (10 atoms, 40 k-points, 5 steps): 16 s on 4 vCPUs (Intel Xeon).", "Our DFT code, r²SCAN+rVV10 single point with band energies (10 atoms, 48 k-points, bands at 51 k-points): 10 s on 16 vCPUs (Intel Xeon).", "Our DFT code, r²SCAN+rVV10 single point with band energies, 2 runs (10 atoms, 48 k-points): 13 s (bands at 10 k-points) and 33 s (bands at 40 k-points) on 4 vCPUs (Intel Xeon).", "Our DFT code, r²SCAN+rVV10+SOC single point with band energies (10 atoms, 24 k-points, bands at 13 k-points): 14 s on 16 vCPUs (Intel Xeon).", "Together these used 15 vCPU-minutes."]}}